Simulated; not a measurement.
{"formula": "BaSbO(BO3)", "space_group": "Pnma", "property": "point defect", "of": {"defect": "Be on B's site"}, "method": {"name": "HSE06 supercell at one k-point, with the atoms held where r²SCAN left them after a search in PBEsol, and corrected for its size", "program": "VASP 6.6.1, with our DFT code for the band gap and the permittivities, and pydefect 0.10.1 for the correction", "known_error": "Only two deep acceptors' levels were checked, which were 0.06 and 0.13 eV deeper than measured; it binds localised holes less deeply than our study in r²SCAN, by up to 2 eV in the widest gaps."}, "notes": ["This Be has no valence electron left to give once the defect's charge is −1, so at +1 the further holes are on the host's atoms. Only the nearest neighbours are listed, so longer bonds may be left out.", "The remaining notes are on the crystal's structure and ground state.", "The gap in r²SCAN is typically 20 to 30% too narrow, by our tests."], "caution": "Some of these results are doubtful; see the notes after them.", "structure": {"cell": {"a": 8.662, "b": 5.076, "c": 9.824}, "sites": [["Ba", "4c", 0.0063, 0.25, 0.1883], ["Sb", "4c", 0.1964, 0.25, 0.5523], ["B", "4c", 0.298, 0.25, 0.9511], ["O", "4c", 0.3036, 0.25, 0.0908], ["O", "4c", 0.4132, 0.25, 0.5802], ["O", "8d", 0.2061, 0.5101, 0.3856]], "relaxed_in": "r²SCAN", "starting_structure": "a guess, made by putting other elements into another crystal's structure, and relaxing or resizing it with learned potentials"}, "values": {"host_band_gap_eV": 4.83, "stable_charges": [1, -1], "transition_levels": [{"charges": "+1/-1", "above_valence_band_eV": 1.42, "below_conduction_band_eV": 3.41}]}, "ground_state": {"method": "r²SCAN", "program": "our DFT code", "energy_above_hull_meV_per_atom": 0, "magnetic_order": "none"}, "notes_on_the_results": {"notes": ["Charges from +1 to −1 were calculated, in a supercell of 56 atoms whose images lie 10.0 Å apart. There, at one mean-value k-point, away from Γ, VASP relaxed nine defect structures with PBEsol, and then, with r²SCAN, the best at each charge that the defect held. A relaxation stops, often at its first step in the second functional, once it is predicted to gain under 4 meV more in the first or 8 meV in the second, and that gain is counted. One that runs out of steps may have up to 50 meV left. The size correction (after Kumagai and Oba) uses a static permittivity of 7 to over 200 by axis.", "VASP then ran HSE06 on four of the defect's structures and on the perfect cell, with the atoms held. Those are the states that were stable in r²SCAN or might become so, and the hybrid hasn't tested any other charge. The valence-band top is the perfect cell's highest level, moved by r²SCAN's step from its k-point to the true top, and the gap of 4.8 eV is HSE06's by our DFT code. These values leave out spin–orbit coupling, which narrows the ground state's gap by 0.02 eV.", "As the Fermi level rises through the gap, the defect's charge goes from +1 to −1. (+1/−1) lies 1.42 eV above the valence-band top and 3.41 eV below the conduction-band bottom. It takes more than one electron at once (negative U), and there the charge 0 lies 0.30 eV higher.", "Counting from the valence-band top, the study from r²SCAN's energies, in the same gap, has (+1/0) unsettled at 1.06 eV; (0/−1) at 1.59 eV. That study's energy at a charge of 0 isn't plain r²SCAN's, whose self-interaction tends to spread a carrier. The trapped hole's energy is taken from its orbital, as calculated in the same structure without that carrier.", "At a charge of −1, it has 3 O at 1.51 to 1.54 Å, where B had 3 O at 1.38 Å. At a charge of +1, it has 3 O at 1.49 to 1.64 Å, where B had 3 O at 1.38 Å, and lies 0.3 Å off the site, and 2 O atoms have moved 0.9 to 1.0 Å off their sites.", "With self-interaction taken out, the study in r²SCAN traps a hole 1.59 eV from the valence-band top, at a charge of 0. Methods can differ by half an eV or more on such a carrier, even on one structure.", "HSE06 often makes so wide a gap too narrow, by a few tenths of an eV or, in the widest, by over 2 eV, so levels may lie further from one edge or both than is given, and one just inside the true gap may be missed."]}, "run_times": {"this_property": ["Our DFT code, r²SCAN single point (28 atoms, 24 k-points): 21 s on 4 vCPUs (Intel Xeon).", "Our DFT code, HSE06 single point with band energies (28 atoms, 18 k-points, bands at 3 k-points): 99 s on 16 vCPUs (Intel Xeon).", "Our DFT code, r²SCAN single point with band energies (28 atoms, 54 k-points, bands at 4 k-points): 33 s on 4 vCPUs (Intel Xeon).", "Our DFT code, r²SCAN DFPT Γ-point phonons, permittivity and Born charges with their ground state (28 atoms, 24 k-points, further k-points of its own for the field's response): 96 s on 16 vCPUs (Intel Xeon).", "pydefect, finite-size charge corrections, 16 runs: 2 to 5 s each on 4 vCPUs, summing to 54 s.", "Its runs, timed or not, include those on the perfect crystal, and the semilocal search for the defect's structures."]}}